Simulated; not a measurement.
{"formula": "SrPdAl4", "space_group": "Cmcm", "property": "plasma frequency and Fermi velocity", "method": {"name": "r²SCAN", "program": "The DFT code and BoltzTraP2 26.3.1", "known_error": "In our tests on 28 metals, its plasma frequencies missed the measured ones by 13% in the median and were mostly too high, most of all in the magnets Fe and FeSn, at 1.7 and 2.6 times the measured."}, "notes": ["BoltzTraP2 interpolated the bands from 1112 irreducible k-points. The sums over the Fermi surface are at 300 K, without spin–orbit coupling. The plasma frequency is Drude's, unscreened. All electrons are taken to have one mean free path λ, which isn't calculated. Correlations that make electrons heavier are left out."], "values": {"plasma_frequency_eV": 4.91, "rms_fermi_velocity_1e5_m_per_s": 7.87, "resistivity_times_mean_free_path_1e-16_ohm_m2": 16.9, "lowest_plasma_frequency_eV": 3.45, "highest_plasma_frequency_eV": 6.1, "resistivity_times_mean_free_path_along_best_axis_1e-16_ohm_m2": 11.3, "resistivity_times_mean_free_path_along_worst_axis_1e-16_ohm_m2": 30.1}, "structure": {"cell": {"a": 4.279, "b": 16.192, "c": 6.858}, "sites": [["Sr", "4c", 0, 0.3812, 0.25], ["Pd", "4c", 0, 0.724, 0.25], ["Al", "4a", 0, 0, 0], ["Al", "4c", 0, 0.574, 0.25], ["Al", "8f", 0, 0.1868, 0.0561]], "relaxed_in": "r²SCAN", "starting_structure": "a calculated one from the Alexandria database"}, "ground_state": {"method": "r²SCAN", "program": "dft", "energy_above_hull_meV_per_atom": 67, "magnetic_order": "none"}, "notes_on_the_results": {"notes": ["The plasma frequency is 6.10 eV along a, 4.84 along c and 3.45 along b, with a root mean square of 4.91. On their own k-mesh, these sums have 0.30 states per eV and atom at the Fermi level.", "The resistivity times λ is 11.3 × 10⁻¹⁶ Ω m² along a, 18.1 along c and 30.1 along b, with a harmonic mean of 16.9."]}, "run_times": {"this_property": ["r²SCAN single point with band energies, 7 runs (12 atoms, 200 k-points): from 4 s (bands at 80 k-points) to 25 s (bands at 320 k-points) on 16 vCPUs, summing to 89 s.", "BoltzTraP2, band interpolation and Boltzmann transport, 4 runs (12 atoms, 6 bands): from 5 s (80 irreducible k-points) to 10 s (1,112 irreducible k-points) on 4 vCPUs (AMD EPYC), summing to 30 s.", "Together these used 26 vCPU-minutes."]}}